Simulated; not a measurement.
{"series": "Core levels after a step on bare monoclinic HfO₂(-111): SiMe₃L dissociates at its bond to L", "what_changes": "the ligand L", "about": "These values are gathered from the members' own records, and the series may have further members that aren't given here. A pair of members is compared in the methods that have both. The methods disagree on it if two put it in opposite orders, each by more than any stated margin, and it's otherwise too close to tell if one is within that margin. Signs are counted likewise. A percentage is null where the mean size is within the margin. Agreement between methods doesn't show that they're right.", "quantities": [{"quantity": "Si 2p3/2 binding energy from the clean face's vacuum level, in eV", "methods_and_checks": ["Plane-wave PAW DFT in VASP 6.6.1, as the difference of total energies with and without a core hole, corrected on a surface for the hole's periodic images. Each functional takes the same structure, which r²SCAN+rVV10 in our DFT code relaxed, mostly from a learned potential's proposal. Each element's binding energies are tied to one measured line, so the functionals' agreement on their size shows little, and it's their changes between members that test them. The runs have a frozen core, and on our test molecules r²SCAN's 2p shifts of Al, Si, P and S were on average 6 to 7% larger than all-electron PySCF's, by up to 0.6 eV, and some metals' were off by as large a share or more. A small shift whose initial- and final-state parts nearly cancel can be off by a larger one. A member with unlike atoms of an element gives the sort that its note names. Unless the quantity names an element, that atom can be of another element from one member to the next, as the one that binds comes first. Outside metals each face has its own zero, its vacuum level, so a change of binding energy between faces includes that of their potentials, and spectra wouldn't show it as it stands. Members can differ in their site and coverage, and their own records have the known errors."], "members": [{"member": "Cl", "note": "2p3/2 of Si in C3H9Si, bonded to 3 C, and to O of the surface; its sort is unchecked against measurements", "r²SCAN": 105.79, "HSE06": 105.82, "PBEsol": 105.76}, {"member": "NMe₂", "note": "2p3/2 of Si in C3H9Si, bonded to 3 C, and to O of the surface; its sort is unchecked against measurements", "r²SCAN": 106.07, "HSE06": 106.1, "PBEsol": 106.01}], "agreement": {"margin": 0.1, "all methods": {"on_each_member's_sign": {"agree": 2, "disagree": 0}, "on_each_pair's_order": {"agree": 1, "disagree": 0}}, "HSE06 against r²SCAN": {"on_each_member's_sign": {"agree": 2, "disagree": 0}, "on_each_pair's_order": {"agree": 1, "disagree": 0}, "mean_difference": 0.03, "mean_absolute_difference_as_percent_of_the_mean_size": 0.0, "mean_absolute_difference_in_changes_between_members_as_percent_of_their_mean_size": 0.0}, "PBEsol against r²SCAN": {"on_each_member's_sign": {"agree": 2, "disagree": 0}, "on_each_pair's_order": {"agree": 1, "disagree": 0}, "mean_difference": -0.045, "mean_absolute_difference_as_percent_of_the_mean_size": 0.0, "mean_absolute_difference_in_changes_between_members_as_percent_of_their_mean_size": 10.7}}}, {"quantity": "C 1s binding energy from the clean face's vacuum level, in eV", "methods_and_checks": ["Plane-wave PAW DFT in VASP 6.6.1, as the difference of total energies with and without a core hole, corrected on a surface for the hole's periodic images. Each functional takes the same structure, which r²SCAN+rVV10 in our DFT code relaxed, mostly from a learned potential's proposal. Each element's binding energies are tied to one measured line, so the functionals' agreement on their size shows little, and it's their changes between members that test them. The runs have a frozen core, and on our test molecules r²SCAN's 2p shifts of Al, Si, P and S were on average 6 to 7% larger than all-electron PySCF's, by up to 0.6 eV, and some metals' were off by as large a share or more. A small shift whose initial- and final-state parts nearly cancel can be off by a larger one. A member with unlike atoms of an element gives the sort that its note names. Unless the quantity names an element, that atom can be of another element from one member to the next, as the one that binds comes first. Outside metals each face has its own zero, its vacuum level, so a change of binding energy between faces includes that of their potentials, and spectra wouldn't show it as it stands. Members can differ in their site and coverage, and their own records have the known errors."], "members": [{"member": "Cl", "note": "1s of C in C3H9Si, bonded to 3 H and Si; its sort is unchecked against measurements", "r²SCAN": 289.08, "HSE06": 289.12, "PBEsol": 289.12}, {"member": "NMe₂", "note": "1s of C in C2H6N, bonded to 3 H and N; the mean of 1 at 290.03 and 1 at 290.73 in r²SCAN; its sort is unchecked against measurements", "r²SCAN": 290.38, "HSE06": 290.4, "PBEsol": 290.36}], "agreement": {"margin": 0.1, "all methods": {"on_each_member's_sign": {"agree": 2, "disagree": 0}, "on_each_pair's_order": {"agree": 1, "disagree": 0}}, "HSE06 against r²SCAN": {"on_each_member's_sign": {"agree": 2, "disagree": 0}, "on_each_pair's_order": {"agree": 1, "disagree": 0}, "mean_difference": 0.03, "mean_absolute_difference_as_percent_of_the_mean_size": 0.0, "mean_absolute_difference_in_changes_between_members_as_percent_of_their_mean_size": 1.5}, "PBEsol against r²SCAN": {"on_each_member's_sign": {"agree": 2, "disagree": 0}, "on_each_pair's_order": {"agree": 1, "disagree": 0}, "mean_difference": 0.01, "mean_absolute_difference_as_percent_of_the_mean_size": 0.0, "mean_absolute_difference_in_changes_between_members_as_percent_of_their_mean_size": 4.6}}}, {"quantity": "shift from the substrate's own line, of a surface atom that the species has changed, in eV", "methods_and_checks": ["Plane-wave PAW DFT in VASP 6.6.1, as the difference of total energies with and without a core hole, corrected on a surface for the hole's periodic images. Each functional takes the same structure, which r²SCAN+rVV10 in our DFT code relaxed, mostly from a learned potential's proposal. Each element's binding energies are tied to one measured line, so the functionals' agreement on their size shows little, and it's their changes between members that test them. The runs have a frozen core, and on our test molecules r²SCAN's 2p shifts of Al, Si, P and S were on average 6 to 7% larger than all-electron PySCF's, by up to 0.6 eV, and some metals' were off by as large a share or more. A small shift whose initial- and final-state parts nearly cancel can be off by a larger one. A member with unlike atoms of an element gives the sort that its note names. Unless the quantity names an element, that atom can be of another element from one member to the next, as the one that binds comes first. Outside metals each face has its own zero, its vacuum level, so a change of binding energy between faces includes that of their potentials, and spectra wouldn't show it as it stands. Members can differ in their site and coverage, and their own records have the known errors."], "members": [{"member": "Cl", "note": "4f7/2 of surface Hf bonded to 6 O, and to Cl of the species; its sort is unchecked against measurements", "r²SCAN": 0.18, "HSE06": 0.19, "PBEsol": 0.15}, {"member": "NMe₂", "note": "4f7/2 of surface Hf bonded to 6 O, and to N of the species; its sort is unchecked against measurements", "r²SCAN": -0.09, "HSE06": -0.09, "PBEsol": -0.08}], "agreement": {"margin": 0.1, "all methods": {"on_each_member's_sign": {"agree": 1, "disagree": 0, "too_close_to_tell": 1}, "on_each_pair's_order": {"agree": 1, "disagree": 0}}, "HSE06 against r²SCAN": {"on_each_member's_sign": {"agree": 1, "disagree": 0, "too_close_to_tell": 1}, "on_each_pair's_order": {"agree": 1, "disagree": 0}, "mean_difference": 0.005, "mean_absolute_difference_as_percent_of_the_mean_size": 3.7, "mean_absolute_difference_in_changes_between_members_as_percent_of_their_mean_size": 3.7}, "PBEsol against r²SCAN": {"on_each_member's_sign": {"agree": 1, "disagree": 0, "too_close_to_tell": 1}, "on_each_pair's_order": {"agree": 1, "disagree": 0}, "mean_difference": -0.01, "mean_absolute_difference_as_percent_of_the_mean_size": 14.8, "mean_absolute_difference_in_changes_between_members_as_percent_of_their_mean_size": 14.8}}}]}